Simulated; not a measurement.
{"formula": "YOCl", "space_group": "R-3m", "property": "band gap", "method": {"name": "HSE06, without phonons or spin–orbit coupling, but for the values that name the coupling", "program": "dft"}, "notes": ["HSE06's band edges were sought on its k-mesh, at points where the ground state's bands lie at or near their edges, and where its own levels pointed to a narrower gap. So a place that symmetry doesn't fix is usually taken from those bands, and is only rough.", "Coordinates of k are in the reciprocal axes of the conventional cell."], "values": {"band_gap_eV": 5.79, "gap_type": "indirect", "valence_top_at": "Γ", "conduction_bottom_at": "near k = (0.33, 0.33, 0.5)", "least_direct_gap_eV": 6.29, "least_direct_gap_at": "near k = (0.33, 0.33, 0)", "band_gap_with_spin_orbit_eV": 5.79}, "structure": {"cell": {"a": 3.782, "c": 27.903}, "sites": [["Y", "6c", 0, 0, 0.2178], ["O", "6c", 0, 0, 0.1364], ["Cl", "6c", 0, 0, 0.387]], "relaxed_in": "r²SCAN+rVV10", "starting_structure": "a calculated one from the Materials Project"}, "ground_state": {"method": "r²SCAN+rVV10", "program": "dft", "energy_above_hull_meV_per_atom": 0, "band_gap_eV": 4.74, "magnetic_order": "none"}, "notes_on_the_results": {"notes": ["Spin–orbit coupling doesn't change the gap in r²SCAN on this structure, and so is taken not to change HSE06's."], "on_the_method": {"known_error": "In our tests on crystals other than halides to which it gave 4 to 6 eV, HSE06 missed 14 measured band gaps by 0.4 eV on average, nearly always too narrow, and 28 edges of absorption by as much, either way."}}, "run_times": {"this_property": ["HSE06 single point with band energies (6 atoms, 50 k-points, bands at 4 k-points): 10 s on 16 vCPUs (AMD EPYC).", "r²SCAN single point, 2 runs (6 atoms): 6 s (100 k-points) and 10 s (432 k-points) on 4 vCPUs (AMD EPYC).", "r²SCAN single point with band energies, 2 runs (6 atoms, 100 k-points): 6 s (bands at 33 k-points) and 8 s (bands at 81 k-points) on 4 vCPUs (AMD EPYC).", "r²SCAN+SOC single point with band energies (6 atoms, 100 k-points, with a search for the band edges over many further k-points): 6 s on 16 vCPUs (AMD EPYC).", "Together these used 6.3 vCPU-minutes.", "Of these, the runs added for a study of the band edges with spin–orbit coupling (methods run: r²SCAN, r²SCAN+SOC) used 3.6 vCPU-minutes.", "A calculation may also rest on runs that weren't added for it."]}}